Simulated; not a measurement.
{"formula": "MnCuSb", "space_group": "F-43m", "property": "shifts of the vibrations at Γ with pressure", "method": {"name": "harmonic modes at Γ, from force constants by displacements in r²SCAN, in cells with 2% less and more volume, with the shape and atoms relaxed, in the same magnetic order", "program": "The DFT code, with our own scripts for the modes and their slopes", "known_error": "In our only test on a metal, Sb, the slope was nearly twice the measured one, while in 14 insulators without moments, half of 62 measured slopes, all under 10 cm⁻¹ per GPa, were met within 0.4."}, "notes": ["A Grüneisen parameter is −d ln ν/d ln V, and a slope is that times the frequency over the bulk modulus, both at zero pressure and 0 K.", "In our tests, two codes' Grüneisen parameters differed by up to 0.15 for lines above 170 cm⁻¹, and mostly by up to 0.4 for those from 90 to 150, and none under 90 was compared. For a line near 90 cm⁻¹ that pressure softens fast, they were −5.9 and −4.4.", "In our tests on 20 non-magnetic metals in r²SCAN, 1.5 times the k-points along each axis changed the highest line's Grüneisen parameter by 3% or less in 18, and by 10 and 14% in the other two.", "The magnetic order lowers the symmetry, and so splits some lines. Their means are given.", "The k-points can move a metal's low modes far: in our tests a denser mesh raised one by half in one metal, and made a large imaginary one real in another.", "The values leave out spin–orbit coupling.", "The remaining notes are on the crystal's structure and ground state.", "r²SCAN can give a metal moments that are too large, or that the real one lacks, and can choose the wrong order.", "r²SCAN's large moments on Mn made several metals' volumes over 5% too large in our tests."], "caution": "Some of these results are doubtful; see the notes after them.", "values": {"highest_mode_slope_cm-1_per_GPa": 4.6, "highest_mode_gruneisen_parameter": 2.02, "least_gruneisen_parameter_of_modes_from_50_cm-1": 2.02, "modes": [{"frequency_cm-1": 143, "symmetry": "T2", "allowed_in": "Raman and infrared", "gruneisen_parameter": 2.5, "slope_cm-1_per_GPa": 4.3, "kinetic_energy_and_motion": "Mn 67%, Sb 33%"}, {"frequency_cm-1": 192, "symmetry": "T2", "allowed_in": "Raman and infrared", "gruneisen_parameter": 2.02, "slope_cm-1_per_GPa": 4.6, "kinetic_energy_and_motion": "Cu 73%, Sb 17%; stretches Cu–Sb"}], "bulk_modulus_GPa": 84}, "measured": ["Measured: bulk modulus 58.2 GPa (powder, synchrotron XRD in a diamond anvil cell)."], "structure": {"cell": {"a": 6.086}, "sites": [["Mn", "4a", 0, 0, 0], ["Cu", "4c", 0.25, 0.25, 0.25], ["Sb", "4b", 0.5, 0.5, 0.5]], "relaxed_in": "r²SCAN", "starting_structure": "a calculated one from the Materials Project"}, "ground_state": {"method": "r²SCAN", "program": "dft", "energy_above_hull_meV_per_atom": 28, "magnetic_order": "antiferromagnetic"}, "notes_on_the_results": {"notes": ["If it's really a metal, free electrons largely hide the infrared lines.", "A separate calculation of its harmonic spectrum, by frozen waves, found no imaginary mode at its own wavevectors."]}, "run_times": {"this_property": ["r²SCAN relaxation in a fixed cell, 5 runs (6 atoms, 768 k-points, spin-polarised, 1 step): 10 to 20 s each on 16 vCPUs (AMD EPYC), summing to 69 s.", "r²SCAN finite-difference Γ-point phonons with their ground state, 3 runs (6 atoms, 768 k-points, spin-polarised): 5.8 to 6.7 min each on 16 vCPUs (AMD EPYC), summing to 19 min.", "Together these used 5.3 vCPU-hours."]}}